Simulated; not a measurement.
{"formula": "PdGeSbO6", "space_group": "C2/c", "property": "Mössbauer parameters", "of": {"nucleus": "121Sb"}, "method": {"name": "r²SCAN", "program": "dft", "known_error": "In our tests its isomer shifts missed 16 measured ones by 0.5 mm/s on average, and its quadrupole couplings missed 83 measured ones of various elements, three of them Sb's, by 10% in the median."}, "notes": ["The parameters are for atoms at rest. Velocities are for the γ ray of 37.13 keV. The coupling is eQVzz, for the ground level's tabulated quadrupole moment Q of −543 mb (Stone, IAEA, INDC(NDS)-0833, 2021).", "The hyperfine field rests on the calculated magnetic order, leaves out its orbital and dipolar parts, and isn't given as a value. At Sb in Pd₂MnSb it was 15% too large (Phys. Rev. C 13, OSTI 7362589).", "The isomer shift is against InSb, from the density at the nucleus by a straight line that is fitted to the measured shifts of 16 sites. In our tests that line put InSb itself at +0.47 mm/s, and not at zero. How well it ranks similar crystals hasn't been tested.", "Spin–orbit coupling is left out, which can move the gradients at and beside Sb. In our tests it moved some heavy elements' by next to nothing, and Bi's in Bi₂Se₃ by over half.", "The gradients are those of the magnetic state, whose order, uneven filling of the orbitals or slight distortion can give a site a gradient or an asymmetry that the structure's symmetry forbids.", "Where the asymmetry is near 1, the signs and Vzz's axis say little.", "The remaining notes are on the crystal's structure and ground state.", "r²SCAN can choose the wrong magnetic order, or give one to a crystal that really has none."], "caution": "The crystal's structure or ground state is in some doubt; see the notes after the results.", "values": {"sites": {"Sb": {"isomer_shift_mm_per_s": 7.74, "quadrupole_coupling_mm_per_s": 4.21, "Vzz_1e21_V_per_m2": -9.6, "asymmetry": 0.88, "Vzz_axis": "at 13° to its shortest bond (to O)", "contact_hyperfine_field_T": null}}}, "structure": {"cell": {"a": 5.018, "b": 8.853, "c": 8.819, "beta": 91.29}, "sites": [["Pd", "4a", 0, 0, 0], ["Ge", "4e", 0, 0.3466, 0.25], ["Sb", "4e", 0, 0.6796, 0.25], ["O", "8f", 0.15, 0.4948, 0.8675], ["O", "8f", 0.1734, 0.1969, 0.3642], ["O", "8f", 0.1867, 0.1601, 0.8713]], "relaxed_in": "r²SCAN", "starting_structure": "a calculated one from the Alexandria database"}, "ground_state": {"method": "r²SCAN", "program": "dft", "energy_above_hull_meV_per_atom": 78, "magnetic_order": "ferromagnetic", "kind_of_order_is_decided_in_this_method": false}, "notes_on_the_results": {"notes": ["At Sb the calculation gives a contact hyperfine field of +2.5 T, counted as positive along the crystal's net spin moment.", "By Löwdin's projections, Sb's valence shell holds 0.99 s and 1.74 p electrons, of which the p orbital along the axis of Vzz holds 0.58 electrons, and the two across it 0.58 each on average. These counts move charge from anions to cations, so they compare only between sites with like neighbours, and to about 0.03 electron. In our tests an imbalance of under 0.2 electron followed the gradient poorly. In a few test crystals an s electron was worth about −19 mm/s of shift, and a p electron +1.", "The remaining notes are on the crystal's structure and ground state.", "The crystal's relaxation began in space group P-31c with 18 atoms in the primitive cell, and didn't keep that symmetry.", "The magnetic order is undecided, since the lowest states are too close to rank with confidence.", "The gap depends on the order: in r²SCAN and on the same k-points, another state, with opposed spins and no net moment, has a gap that is 0.30 eV wider.", "Without a U, the gap in r²SCAN of a compound with moments on an open d shell can be several times too narrow."]}, "run_times": {"this_property": ["r²SCAN single point with electric field gradients (36 atoms, 100 k-points, spin-polarised): 54 s on 16 vCPUs (AMD EPYC).", "r²SCAN single point (36 atoms, 100 k-points, spin-polarised): 65 s on 16 vCPUs (AMD EPYC).", "Together these used 32 vCPU-minutes."]}}